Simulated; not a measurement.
{"subject": "A step of wet etching: the Ge–N bond of Ge(OH)₃–NHGe(OH)₃, attacked in water by H₃O⁺ (hydrolysis), with 3 further water molecules", "context": "The cluster is a free molecule that stands for one site of the oxidised surface of a nitride of Ge, with no lattice to hold it. The etchant is met in acid baths. Clusters and etchants are crossed systematically, so this needn't be a workable etch, and one step's rate isn't a film's etch rate.", "cluster_smiles": "[OH][Ge]([OH])([OH])[NH:2][Ge:1]([OH])([OH])[OH]", "etchant_smiles": "[OH3+:3]", "numbered_atoms": "1 is the centre, 2 leaves it, and 3 or an atom like it attacks. Protons on N, O, S and halogens are free to move, so the names are of the starting forms.", "total_charge": 1, "method": {"search": "A learned potential (OrbMol-v2), with a correction for the solvent that we fitted to DFT, searched at random for the complexes, intermediates and saddles, with protons passing directly or by way of the other molecules. It kept only paths on which the named etchant breaks the named bond, though a water may bind the centre too, and which leave the cluster's other bonds whole. So an attack by another of the molecules, on another bond or on a capping group may be faster. Most of that search ran on a quicker network that we taught to copy the potential, which then refined the lowest. All structures are closed shells, so no path by way of radicals, or of the solid's own electrons and holes, was searched.", "structures_and_vibrations": "B3LYP-D4 in PySCF, in a C-PCM continuum of water with SMD's radii (but at least 2 Å for metals), then converged the lowest candidates, followed each saddle downhill to both its ends by relaxations in short steps, and gave the vibrations, by differences of its forces. Its basis is def2-SVP on H to F, and def2-TZVP on heavier atoms without the main groups' f functions, with diffuse functions on N, chalcogens and halogens. Every structure, vibration and energy here is from DFT or beyond. ", "energies": "Final energies are single points by PySCF, in the def2-TZVPD basis with density fitting, in SMD's continuum of water at 25 °C, with SMD18's radii for Br and I and at least 2 Å for each metal. Elements past Kr have def2's scalar-relativistic core potentials, and there is no other relativity, no spin–orbit coupling and no counterpoise correction. The second continuum is C-PCM, with 1.2 times the van der Waals radii (1.32 Å for H, and at least 2.4 Å for metals) and no surface tensions. The values in a vacuum are on the same structures. There most ions with two or more negative charges don't bind their last electrons, which only the basis holds in. CCSD(T) is a composite estimate of its basis limit in a vacuum, with ωB97M-V's solvation energy added: Hartree–Fock in quadruple zeta, MP2's correlation extrapolated from triple and quadruple zeta (both by PySCF), and Psi4's DLPNO-CCSD(T) less its local MP2 in triple zeta, with its normal cut-offs, but for a tight one on pairs and looser ones on triples. The bases are jun-cc-pV(n+d)Z for H, B to F and Al to Cl, cc-pwCVnZ for the d block, and aug-cc-pwCVnZ less its highest diffuse shell for the heavier p block, with core potentials from Cu on. The d block's outer cores and the heavier p block's d shells are correlated, and other cores are frozen. On 14 small reactions of ours, the local approximation was 0.014 eV (0.6% of their mean size) from canonical CCSD(T) on average, and at most 0.04 eV (3%), and bound every complex a little too weakly.", "charges_and_bond_orders": "Charges, Wiberg's bond orders (both in intrinsic atomic orbitals) and frontier levels are ωB97M-V's in SMD. Atoms are numbered by their lines in that point's own structure, and angles are in degrees.", "free_energies": "A free energy adds to each method's energy the zero-point and thermal terms of a rigid rotor and harmonic oscillator, with Grimme's free-rotor entropy for soft modes, at 1 mol/L. Each state is the lowest arrangement that was found for it, with no symmetry number or entropy of conformers, so values are for one bond. Changes of conformer and of hydrogen bonds, the moves of protons away from an intermediate's centre or within the reactants' and products' complexes, and a metal's uptake of water are all taken to be fast.", "barriers_and_rates": "The barrier is the largest rise in free energy along the path, from the separate reactants, their complex, or any intermediate that is reached before that rise's top. B3LYP-D4, with estimated thermal terms, judges which minima off the path are so reached. But where such a minimum seemed deep enough to raise the barrier, and its way in lay within about 30 kJ/mol of that top, ωB97M-V at 25 °C settles it for all methods. Every method's barrier is along the path that is lowest by ωB97M-V, which needn't be its own lowest. Rates are Eyring's, with no tunnelling or recrossing. The continuum is that of pure water at 25 °C at every temperature, which is a rough stand-in for a hot or concentrated bath, and its own entropy is counted in the energy. Bringing molecules together costs a gas's entropy here, so a barrier from the separate reactants probably grows too fast with temperature, by roughly 15 kJ/mol in 100 K, and these rates give no reliable activation energy."}, "known_errors": "These calculations missed their check against measurements, in every method. On 31 measured rates of molecules in water, ωB97M-V's barriers are 13 kJ/mol (17%) off on average, which is over a hundredfold in rate. It orders 49 of 53 clearly different pairs of molecules' rates rightly, but its differences are about as far off as the measured ones are large. Against 19 etch rates of Si, Ge and their compounds, each taken as one site's barrier, it's 27 kJ/mol (30%) off, and orders only 16 of 21 clear pairs rightly, so it doesn't predict selectivities. Its 22 activation energies are 30 kJ/mol (51%) too low on average. No molecule tested an oxidation, fluoride's attack on Si, or any bond of Si or Ge but Si–O, and nothing tested HfO₂, ZrO₂, a low-k film or any III–V compound but AlN. Water's own path also runs in such a bath, so a barrier above water's doesn't mean that this etchant slows the step. In our own tests, three new searches in place of the one, with an earlier and less thorough way of following them up, moved 102 barriers by 4 kJ/mol (6%) on average, 13 of them by over 10, and by at most 26. Converging and vibrating the structures again in a triple-zeta basis on every atom moved 21 smaller cases' barriers by 1.2 kJ/mol (1.4%) on average, and by at most 4. The forces leave out the grid's response. Adding it, on a finer grid, moved 34 structures' free energies by 0.3 kJ/mol on average (0.4% of a typical barrier), and by at most 3.", "separate_reactants": {"about": "The zero of every level is the cluster alone at 1 mol/L, and the etchant together with its waters at 1 mol/L, each in the continuum.", "cluster": {"centre": "Ge6", "centre's_charge": 1.75, "centre's_neighbours": [{"atoms": "Ge6–N5", "group": "NH(Ge), which leaves", "length_ang": 1.818, "bond_order": 0.82, "charge": -1.1, "hydrogen_bonds_accepted": 0}, {"atoms": "Ge6–O7", "group": "OH", "length_ang": 1.779, "bond_order": 0.77, "charge": -0.89, "hydrogen_bonds_accepted": 0, "angle_from_the_leaving_atom": 110}, {"atoms": "Ge6–O8", "group": "OH", "length_ang": 1.785, "bond_order": 0.76, "charge": -0.88, "hydrogen_bonds_accepted": 0, "angle_from_the_leaving_atom": 115}, {"atoms": "Ge6–O9", "group": "OH", "length_ang": 1.782, "bond_order": 0.76, "charge": -0.88, "hydrogen_bonds_accepted": 0, "angle_from_the_leaving_atom": 108}], "highest_filled_eV": -10.398, "lowest_empty_eV": 0.372}, "etchant_with_its_waters": {"molecules": "H₃O⁺ + 3 H₂O", "highest_filled_eV": -12.24, "imaginary_modes_counted_as_real_per_cm": ["30i"]}}, "mechanism": "associative: the centre takes a new group, and the bond breaks afterwards", "lowest_path_found": [{"point": "the reactants' complex", "molecules": "Ge₂H₈NO₆⁺ + 4 H₂O", "free_energy_at_25_C_kJ_per_mol": {"ωB97M-V": 17.9, "PBE0-D3(BJ)": 9.2, "r²SCAN-D4": 8.0, "LC-ωPBE-D3(BJ)": 22.0, "ωB97M-V in C-PCM": 40.5}, "energy_without_thermal_terms_by_ωB97M-V_kJ_per_mol": -68.1, "centre": "Ge6", "centre's_charge": 1.78, "centre's_neighbours": [{"atoms": "Ge6–N5", "group": "NH₂(Ge), which leaves", "length_ang": 1.944, "bond_order": 0.59, "charge": -0.9, "hydrogen_bonds_accepted": 0}, {"atoms": "Ge6–O7", "group": "OH", "length_ang": 1.751, "bond_order": 0.85, "charge": -0.87, "hydrogen_bonds_accepted": 0, "angle_from_the_leaving_atom": 109}, {"atoms": "Ge6–O8", "group": "OH", "length_ang": 1.765, "bond_order": 0.81, "charge": -0.85, "hydrogen_bonds_accepted": 0, "angle_from_the_leaving_atom": 106}, {"atoms": "Ge6–O9", "group": "OH", "length_ang": 1.757, "bond_order": 0.82, "charge": -0.85, "hydrogen_bonds_accepted": 1, "angle_from_the_leaving_atom": 108}]}, {"point": "saddle 1", "what": "Between the two ends of its descents, Ge6–O13 forms.", "unstable_mode_per_cm": "70i", "that_mode_mostly_changes": ["Ge6–O13"], "free_energy_at_25_C_kJ_per_mol": {"ωB97M-V": 26.7, "PBE0-D3(BJ)": 25.6, "r²SCAN-D4": 20.7, "LC-ωPBE-D3(BJ)": 34.7, "ωB97M-V in C-PCM": 36.3}, "energy_without_thermal_terms_by_ωB97M-V_kJ_per_mol": -56.8, "centre": "Ge6", "centre's_charge": 1.75, "centre's_neighbours": [{"atoms": "Ge6–N5", "group": "NH₂(Ge), which leaves", "length_ang": 1.957, "bond_order": 0.58, "charge": -0.89, "hydrogen_bonds_accepted": 0}, {"atoms": "Ge6–O7", "group": "OH", "length_ang": 1.753, "bond_order": 0.85, "charge": -0.86, "hydrogen_bonds_accepted": 0, "angle_from_the_leaving_atom": 97}, {"atoms": "Ge6–O8", "group": "OH", "length_ang": 1.78, "bond_order": 0.76, "charge": -0.83, "hydrogen_bonds_accepted": 1, "angle_from_the_leaving_atom": 99}, {"atoms": "Ge6–O9", "group": "OH", "length_ang": 1.754, "bond_order": 0.83, "charge": -0.87, "hydrogen_bonds_accepted": 0, "angle_from_the_leaving_atom": 107}, {"atoms": "Ge6–O13", "group": "OH₂", "length_ang": 2.776, "bond_order": 0.09, "charge": -0.77, "hydrogen_bonds_accepted": 0, "angle_from_the_leaving_atom": 168}]}, {"point": "intermediate 1", "what": "an adduct", "molecules": "Ge₂H₁₀NO₇⁺ + 3 H₂O", "free_energy_at_25_C_kJ_per_mol": {"ωB97M-V": 12.9, "PBE0-D3(BJ)": 12.4, "r²SCAN-D4": 2.0, "LC-ωPBE-D3(BJ)": 20.8, "ωB97M-V in C-PCM": 19.0}, "energy_without_thermal_terms_by_ωB97M-V_kJ_per_mol": -77.8, "centre": "Ge6", "centre's_charge": 1.72, "centre's_neighbours": [{"atoms": "Ge6–N5", "group": "NH₂(Ge), which leaves", "length_ang": 2.036, "bond_order": 0.49, "charge": -0.89, "hydrogen_bonds_accepted": 0}, {"atoms": "Ge6–O7", "group": "OH", "length_ang": 1.8, "bond_order": 0.72, "charge": -0.83, "hydrogen_bonds_accepted": 1, "angle_from_the_leaving_atom": 88}, {"atoms": "Ge6–O8", "group": "OH", "length_ang": 1.778, "bond_order": 0.78, "charge": -0.87, "hydrogen_bonds_accepted": 0, "angle_from_the_leaving_atom": 96}, {"atoms": "Ge6–O9", "group": "OH", "length_ang": 1.779, "bond_order": 0.78, "charge": -0.86, "hydrogen_bonds_accepted": 0, "angle_from_the_leaving_atom": 91}, {"atoms": "Ge6–O11", "group": "OH₂", "length_ang": 2.06, "bond_order": 0.38, "charge": -0.69, "hydrogen_bonds_accepted": 0, "angle_from_the_leaving_atom": 177}]}, {"point": "saddle 2", "what": "Between the two ends of its descents, Ge6–N5 breaks and H28 moves from O13 to O12.", "unstable_mode_per_cm": "73i", "that_mode_mostly_changes": ["N5–Ge6"], "free_energy_at_25_C_kJ_per_mol": {"ωB97M-V": 39.0, "PBE0-D3(BJ)": 36.0, "r²SCAN-D4": 27.3, "LC-ωPBE-D3(BJ)": 45.4, "ωB97M-V in C-PCM": 41.3}, "energy_without_thermal_terms_by_ωB97M-V_kJ_per_mol": -42.8, "centre": "Ge6", "centre's_charge": 1.78, "centre's_neighbours": [{"atoms": "Ge6–N5", "group": "NH₂(Ge), which leaves", "length_ang": 2.936, "bond_order": 0.08, "charge": -0.96, "hydrogen_bonds_accepted": 0}, {"atoms": "Ge6–O7", "group": "OH", "length_ang": 1.771, "bond_order": 0.78, "charge": -0.85, "hydrogen_bonds_accepted": 1, "angle_from_the_leaving_atom": 79}, {"atoms": "Ge6–O8", "group": "OH", "length_ang": 1.764, "bond_order": 0.81, "charge": -0.85, "hydrogen_bonds_accepted": 0, "angle_from_the_leaving_atom": 76}, {"atoms": "Ge6–O9", "group": "OH", "length_ang": 1.785, "bond_order": 0.74, "charge": -0.83, "hydrogen_bonds_accepted": 1, "angle_from_the_leaving_atom": 74}, {"atoms": "Ge6–O13", "group": "OH", "length_ang": 1.811, "bond_order": 0.69, "charge": -0.81, "hydrogen_bonds_accepted": 1, "angle_from_the_leaving_atom": 172}], "other_changing_bonds": [{"atoms": "O12–H28", "length_ang": 1.03, "bond_order": 0.64}, {"atoms": "O13–H28", "length_ang": 1.537, "bond_order": 0.18}]}, {"point": "the products' complex", "molecules": "GeH₆NO₃⁺ + GeH₄O₄ + 3 H₂O", "free_energy_at_25_C_kJ_per_mol": {"ωB97M-V": -19.4, "PBE0-D3(BJ)": -28.1, "r²SCAN-D4": -30.2, "LC-ωPBE-D3(BJ)": -17.2, "ωB97M-V in C-PCM": -17.8}, "energy_without_thermal_terms_by_ωB97M-V_kJ_per_mol": -99.3, "centre": "Ge6", "centre's_charge": 1.79, "centre's_neighbours": [{"atoms": "Ge6–N5", "group": "NH₃(Ge), which leaves", "length_ang": 3.738, "bond_order": 0, "charge": -0.77, "hydrogen_bonds_accepted": 0}, {"atoms": "Ge6–O7", "group": "OH", "length_ang": 1.761, "bond_order": 0.81, "charge": -0.89, "hydrogen_bonds_accepted": 0}, {"atoms": "Ge6–O8", "group": "OH", "length_ang": 1.773, "bond_order": 0.79, "charge": -0.86, "hydrogen_bonds_accepted": 0}, {"atoms": "Ge6–O9", "group": "OH", "length_ang": 1.772, "bond_order": 0.76, "charge": -0.85, "hydrogen_bonds_accepted": 1}, {"atoms": "Ge6–O13", "group": "OH", "length_ang": 1.79, "bond_order": 0.73, "charge": -0.85, "hydrogen_bonds_accepted": 1}]}], "barrier": {"at_25_C_kJ_per_mol": {"ωB97M-V": 39.0, "PBE0-D3(BJ)": 36.0, "r²SCAN-D4": 27.3, "LC-ωPBE-D3(BJ)": 45.4, "ωB97M-V in C-PCM": 41.3}, "range_over_the_methods_kJ_per_mol": 18.1, "that_range_as_percent_of_ωB97M-V's_barrier": 46, "by_ωB97M-V_it_runs": "from the separate reactants to saddle 2", "its_parts_by_ωB97M-V_kJ_per_mol": {"energy_in_a_vacuum": -63.4, "the_continuum": 20.5, "zero_point_energy": 16.7, "thermal_enthalpy": -8.9, "minus_T_times_entropy": 74.0}, "the_same_rise_by_the_structures'_B3LYP-D4_kJ_per_mol": 35.2}, "rates": [{"celsius": 25, "barrier_by_ωB97M-V_kJ_per_mol": 39.0, "log10_of_the_rate_per_second_with_1_mol_per_L_of_etchant": {"ωB97M-V": 6.0, "PBE0-D3(BJ)": 6.5, "r²SCAN-D4": 8.0, "LC-ωPBE-D3(BJ)": 4.8, "ωB97M-V in C-PCM": 5.6}, "log10_of_the_dilute_rate_constant_from_the_separate_reactants_by_ωB97M-V_L_per_mol_s": 6.0}, {"celsius": 80, "barrier_by_ωB97M-V_kJ_per_mol": 52.3, "log10_of_the_rate_per_second_with_1_mol_per_L_of_etchant": {"ωB97M-V": 5.1, "PBE0-D3(BJ)": 5.6, "r²SCAN-D4": 6.9, "LC-ωPBE-D3(BJ)": 4.2, "ωB97M-V in C-PCM": 4.8}}, {"celsius": 160, "barrier_by_ωB97M-V_kJ_per_mol": 71.6, "log10_of_the_rate_per_second_with_1_mol_per_L_of_etchant": {"ωB97M-V": 4.3, "PBE0-D3(BJ)": 4.7, "r²SCAN-D4": 5.7, "LC-ωPBE-D3(BJ)": 3.5, "ωB97M-V in C-PCM": 4.0}}], "net_reaction": {"about": "That bond's reaction with the neutral reagent, between separate molecules in the continuum with no explicit water, each at 1 mol/L but for water, which is pure. Against eight measured equilibria, ωB97M-V's net reactions are 28 kJ/mol (109%) too favourable for the four in which HF replaces a borate's OH, and 6 (47%) off on average for the rest.", "smiles": "O + [OH][Ge]([OH])([OH])[NH][Ge]([OH])([OH])[OH] >> [NH2][Ge]([OH])([OH])[OH] + [OH][Ge]([OH])([OH])[OH]", "free_energy_at_25_C_kJ_per_mol": {"ωB97M-V": -22.6, "PBE0-D3(BJ)": -20.3, "r²SCAN-D4": -25.4, "LC-ωPBE-D3(BJ)": -19.3, "CCSD(T)": -20.7, "ωB97M-V in C-PCM": -23.0}, "energy_without_thermal_terms_by_ωB97M-V_kJ_per_mol": -1.1}, "other_saddles_or_held_points": {"about": "These are the structures' own B3LYP-D4 energies, with no thermal terms, above the reactants' complex. None is on the paths above.", "list": [{"between": ["the products' complex", "an adduct"], "is_a_saddle": true, "energy_kJ_per_mol": 26.4, "changing_bonds_ang": ["N–Ge 2.84"]}, {"between": ["intermediate 1", "an adduct"], "is_a_saddle": true, "energy_kJ_per_mol": 42.2, "changing_bonds_ang": ["Ge–O 2.49"]}, {"between": ["an adduct", "an adduct"], "is_a_saddle": true, "energy_kJ_per_mol": 50.4, "changing_bonds_ang": ["O–H 1.26", "O–H 1.16"]}, {"between": ["an adduct", "an adduct"], "is_a_saddle": true, "energy_kJ_per_mol": 56.1, "changing_bonds_ang": ["Ge–O 2.73", "O–H 1.33", "O–H 1.12"]}, {"between": ["intermediate 1", "an adduct"], "is_a_saddle": true, "energy_kJ_per_mol": 59.2, "changing_bonds_ang": ["Ge–O 2.96", "O–H 1.09", "O–H 1.37"]}]}, "starts_in_the_search": 10712, "series": ["M(OH)₃–NHM(OH)₃, in which what changes is the element M", "Ge(OH)₃–NHGe(OH)₃ with each etchant"], "structures_ang": {"the separate cluster": ["O 1.859 0.917 -0.217", "Ge 1.370 -0.513 0.744", "O 1.981 -0.471 2.413", "O 2.193 -1.984 0.176", "N -0.439 -0.484 0.628", "Ge -1.509 0.432 -0.521", "O -0.510 1.445 -1.589", "O -2.588 -0.574 -1.525", "O -2.645 1.405 0.446", "H 2.781 0.889 -0.519", "H 1.577 0.241 2.935", "H 1.927 -2.224 -0.727", "H -0.925 -1.120 1.261", "H 0.423 1.443 -1.276", "H -2.097 -1.132 -2.151", "H -3.398 1.728 -0.077"], "the reactants' complex": ["O 0.663 -2.325 -1.542", "Ge 0.665 -0.570 -1.594", "O -0.869 0.220 -1.931", "O 1.770 0.052 -2.814", "N 1.324 0.061 0.122", "Ge 0.296 -0.061 1.767", "O 0.120 -1.745 2.213", "O 1.224 0.808 2.991", "O -1.239 0.755 1.512", "O -2.721 -0.796 -0.245", "O 1.812 2.841 -0.143", "O -1.234 -3.007 0.250", "O -0.967 2.613 -0.356", "H -0.021 -2.677 -0.909", "H -1.621 -0.176 -1.411", "H 2.652 -0.356 -2.779", "H 2.215 -0.428 0.295", "H -0.383 -2.276 1.537", "H 2.060 0.367 3.220", "H -1.158 1.529 0.869", "H 1.575 1.075 0.004", "H -2.412 -0.234 0.503", "H -3.678 -0.659 -0.321", "H 2.213 3.274 0.627", "H 2.323 3.153 -0.908", "H -1.658 -3.874 0.344", "H -1.948 -2.351 0.058", "H -0.988 1.941 -1.070", "H -0.016 2.847 -0.288"], "saddle 1": ["O -0.767 -2.176 -2.498", "Ge 0.753 -2.246 -1.621", "O 2.056 -2.806 -2.667", "O 0.743 -3.137 -0.108", "N 1.351 -0.434 -1.279", "Ge 0.568 0.761 0.059", "O 1.822 1.985 0.030", "O -0.974 1.111 -0.760", "O 0.515 -0.135 1.566", "O -2.586 -1.115 -0.808", "O 1.508 4.048 1.795", "O -1.301 -2.136 1.353", "O -0.866 2.640 1.514", "H -1.518 -1.851 -1.931", "H 1.940 -3.720 -2.975", "H -0.019 -2.875 0.474", "H 2.354 -0.499 -1.047", "H 1.723 2.722 0.684", "H -1.406 1.819 -0.244", "H -0.183 -0.843 1.570", "H 1.319 0.066 -2.181", "H -3.522 -0.980 -1.019", "H -2.162 -0.225 -0.802", "H 1.656 4.940 1.441", "H 2.036 4.002 2.608", "H -1.954 -1.840 0.673", "H -1.801 -2.556 2.070", "H -0.150 3.265 1.759", "H -1.132 2.216 2.344"], "intermediate 1": ["O 1.994 -2.220 -1.140", "Ge 0.329 -1.896 -1.600", "O 0.049 -0.317 -2.351", "O -0.309 -3.178 -2.629", "N -0.817 -1.974 -0.068", "Ge -1.424 -0.271 0.868", "O 0.202 -0.167 1.631", "O -1.931 0.575 -0.612", "O -2.673 -1.171 1.760", "O -0.359 3.188 0.593", "O -1.951 1.503 1.773", "O 2.623 -0.113 0.413", "O 1.326 1.726 -1.120", "H 2.362 -1.488 -0.575", "H 0.595 0.424 -1.963", "H 0.157 -3.260 -3.478", "H -1.672 -2.475 -0.346", "H 0.266 0.565 2.266", "H -1.404 0.302 -1.394", "H -3.250 -0.594 2.287", "H -0.369 -2.571 0.640", "H 0.221 3.696 1.181", "H 0.248 2.677 0.005", "H -1.351 2.231 1.386", "H -1.869 1.542 2.742", "H 1.805 -0.181 0.966", "H 3.372 -0.059 1.026", "H 1.865 2.300 -1.686", "H 1.966 1.206 -0.577"], "saddle 2": ["O 0.482 -0.462 -2.725", "Ge 0.135 -1.940 -1.793", "O 0.761 -3.306 -2.748", "O 1.122 -2.051 -0.308", "N -1.627 -1.886 -1.284", "Ge -1.663 0.321 0.651", "O -0.796 1.070 -0.700", "O -3.365 0.025 0.295", "O -0.737 -0.998 1.417", "O 1.586 2.021 0.275", "O 3.074 -0.121 -0.080", "O 0.621 2.393 2.547", "O -1.723 1.517 2.010", "H 0.048 0.279 -2.252", "H 0.386 -3.341 -3.643", "H 0.577 -1.744 0.456", "H -1.915 -2.735 -0.791", "H 0.050 1.480 -0.387", "H -3.454 -0.642 -0.406", "H -0.593 -0.837 2.365", "H -2.244 -1.766 -2.093", "H 2.018 2.780 -0.148", "H 2.204 1.230 0.173", "H 3.635 -0.364 0.672", "H 2.428 -0.864 -0.177", "H 1.099 2.279 1.611", "H 0.627 3.338 2.787", "H -0.357 2.103 2.401", "H -2.379 2.222 1.876"], "the products' complex": ["O 3.574 1.890 0.799", "Ge 2.208 0.953 0.200", "O 2.843 -0.591 -0.395", "O 1.327 1.777 -1.059", "N 1.015 0.576 1.662", "Ge -2.316 1.041 0.031", "O -2.703 -0.574 0.617", "O -3.913 1.723 -0.323", "O -1.206 1.056 -1.350", "O 0.876 -2.403 -1.121", "O -0.374 -1.834 1.219", "O -0.990 -1.186 -2.725", "O -1.402 2.037 1.204", "H 3.333 2.791 1.073", "H 3.483 -1.006 0.210", "H 0.368 1.497 -1.146", "H 0.587 -0.380 1.571", "H -1.885 -1.084 0.857", "H -3.864 2.619 -0.695", "H -1.199 0.200 -1.879", "H 1.498 0.633 2.567", "H 0.045 -2.195 0.397", "H 1.651 -1.816 -0.956", "H 1.240 -3.268 -1.363", "H 0.217 1.249 1.660", "H -1.790 -1.733 -2.710", "H -0.322 -1.687 -2.195", "H -0.376 -2.557 1.864", "H -1.925 2.273 1.988"]}, "run_times": ["search by a learned potential (OrbMol-v2) plus a model of solvation (29 atoms): 1,006 s on 32 vCPUs (Intel Xeon).", "convergence of saddles, with the descents to their ends, by B3LYP-D4 in C-PCM water, in PySCF, 9 runs (29 atoms): 543 to 1,621 s each on 16 vCPUs (AMD EPYC, Intel Xeon).", "relaxation of the lowest candidates by B3LYP-D4 in C-PCM water, in PySCF, 3 runs (29 atoms): 585 to 696 s each on 16 vCPUs (AMD EPYC).", "vibrations by B3LYP-D4 in C-PCM water, in PySCF, 5 runs (29 atoms): 785 to 1,078 s each on 32 vCPUs (AMD EPYC).", "search by a learned potential (OrbMol-v2) plus a model of solvation, 2 runs (13 to 16 atoms): 162 to 310 s each on 16 vCPUs (AMD EPYC).", "relaxation of the lowest candidates by B3LYP-D4 in C-PCM water, in PySCF (16 atoms): 223 s on 8 vCPUs (AMD EPYC).", "vibrations by B3LYP-D4 in C-PCM water, in PySCF (16 atoms): 286 s on 16 vCPUs (AMD EPYC).", "relaxation of the lowest candidates by B3LYP-D4 in C-PCM water, in PySCF, 4 runs (3 to 13 atoms): 17 to 107 s each on 4 vCPUs (AMD EPYC, Intel Xeon).", "vibrations by B3LYP-D4 in C-PCM water, in PySCF, 4 runs (3 to 13 atoms): 7 to 149 s each on 4 vCPUs (AMD EPYC, Intel Xeon).", "search by a learned potential (OrbMol-v2) plus a model of solvation, 3 runs (3 to 10 atoms): 10 to 231 s each on 4 vCPUs (AMD EPYC, Intel Xeon).", "def2-TZVPD single points in PySCF, in four functionals in SMD water, and in ωB97M-V also in C-PCM and a vacuum, 5 runs (29 atoms): 785 to 832 s each on 8 vCPUs (AMD EPYC).", "def2-TZVPD single points in PySCF, in four functionals in SMD water, and in ωB97M-V also in C-PCM and a vacuum, 5 runs (3 to 16 atoms): 18 to 407 s each on 4 vCPUs (AMD EPYC, Intel Xeon)."]}